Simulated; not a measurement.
{"material": "amorphous Zr₉₁Ta₉ oxide", "nominal_atomic_percent": {"O": 67.16, "Ta": 2.96, "Zr": 29.89}, "how_its_cells_were_made": "The learned potential PET-MAD-S 1.6 cooled 6 melts of about 99 atoms (starting temperature 3400 to 3800 K) at 75 to 750 K/ps, with its pressure corrected to DFT's, to 45% of their starting temperature, and then to 300 K in a few ps. VASP, in r²SCAN+rVV10 without spin, then relaxed each glass's atoms and volume at 0 K. Springs kept the hot anions from pairing. So fast a quench leaves more disorder than a real glass has, and the composition may really crystallise or unmix.", "cells": 6, "density": {"method": "The volume that VASP's r²SCAN+rVV10 gave after the learned potential's quench.", "known_error": "It was 4% from the measured density (root mean square) in 45 oxide glasses and dense films.", "g_per_cm3": 5.86}, "thermal_conductivity": {"method": "Calculated by the harmonic theory of Allen and Feldman, in r²SCAN+rVV10 without spin, by our plane-wave PAW DFT code. That relaxed each cell's atoms again at its volume, to 0.003 eV/Å, and found its force constants by perturbation theory, at 500 eV and Γ. They were interpolated to 4×4×4 wavevectors, with the long-ranged forces of the Born charges. A mode's diffusivity sums its couplings to the others by the heat flux, and we gave that sum's delta function a Gaussian's standard deviation of 1.1 to 1.2 meV, which is four spacings of the lower half of the modes. The modes have Bose–Einstein statistics, and the structure is frozen at every temperature. Anharmonicity, the long free paths of sound waves, any electrons' heat and a film's interfaces are left out.", "known_error": "It usually reads low, and it failed its check on films. For about 55 bulk oxide glasses at room temperature, it gave a median 0.8 of the measured value, and 0.65 to 1.1 for eight in ten. About a quarter of those were measured as diffusivities, which we multiplied by our own heat capacities. For 19 oxide and nitride films the median was 0.8 too, but that range was 0.5 to 1.6, and it predicted the changes between one laboratory's films no better than assuming none. In–Zn and In–Ga–Zn oxides read 0.45 to 0.75, and no oxide of Hf or Zr could be checked. Other temperatures are nearly unchecked, and the cold values can be much lower still, as Si₃N₄'s was at 100 K.", "numerical_tests": "In tests on three to fourteen oxide cells each, other k-points, a higher cutoff or HSE06 moved the value at 300 K by under 2%. Twice the atoms moved Al₂O₃'s by 2%, and SiO₂'s by −1 ± 8%. VASP's force constants, with our own sum, agreed within 3% in two cells.", "at_300_k_w_per_m_k": 1.05, "its_standard_error_over_the_cells": 0.02, "by_cell_at_300_k_w_per_m_k": {"1": 1.14, "2": 1.05, "3": 1.07, "4": 1.05, "5": 1.02, "6": 0.962}, "thermal_diffusivity_at_300_k_mm2_per_s": 0.411, "by_temperature_w_per_m_k": {"100 K": 0.494, "150 K": 0.71, "200 K": 0.864, "250 K": 0.971, "300 K": 1.05, "400 K": 1.14, "500 K": 1.19, "600 K": 1.22}}, "minimum_thermal_conductivity": {"method": "Cahill and Pohl's formula, for comparison, with the speeds of sound from Voigt's averages of VASP's r²SCAN+rVV10 elastic constants. For those a learned potential proposed how the ions follow a strain.", "known_error": "For about 75 oxides and nitrides, the value at 300 K was a median 1.0 times the measured one, and 0.7 to 1.6 for eight in ten. Such cells' Young's moduli average about a fifth under the measured ones, so the speeds are probably a tenth low.", "longitudinal_and_transverse_speeds_km_per_s": [5.82, 2.99], "at_300_k_w_per_m_k": 1.1, "at_high_temperature_w_per_m_k": 1.2}, "thermodynamics": {"method": "Our harmonic sums over the same r²SCAN+rVV10 modes of our DFT code, at constant volume.", "known_error": "They weren't checked against measurements. They leave out anharmonicity, expansion, the glass transition and the configurational entropy.", "heat_capacity_j_per_g_k": {"100 K": 0.167, "150 K": 0.264, "200 K": 0.339, "250 K": 0.395, "300 K": 0.435, "400 K": 0.485, "500 K": 0.514, "600 K": 0.531}, "vibrational_entropy_at_300_k_j_per_k_and_mole_of_atoms": 18.8, "zero_point_energy_mev_per_atom": 68.7}, "vibrations": {"method": "Our sums over the same harmonic r²SCAN+rVV10 modes and Allen–Feldman diffusivities of our DFT code, with the cells pooled. A participation ratio is 1 where all atoms share a mode's energy equally.", "known_error": "They weren't checked against measurements. In four cells of various glasses, VASP's wavenumbers agreed within about 5 cm⁻¹ (root mean square). So small a cell describes the lowest band poorly, and overstates a localised mode's participation ratio.", "columns": ["per cent of the modes", "their mean diffusivity in mm²/s", "per cent of the conductivity at 300 K", "their mean participation ratio at Γ", "per cent of the infrared intensity at Γ, by the Born charges of every cell"], "by_wavenumber_per_cm": {"0 to 50": [1.2, 1.14, 4.3, 0.15, 0.2], "50 to 100": [5.3, 0.639, 10.8, 0.25, 0.8], "100 to 150": [8.5, 0.517, 13.7, 0.3, 1.8], "150 to 200": [9.1, 0.476, 13.2, 0.38, 3.5], "200 to 250": [9.1, 0.438, 11.7, 0.42, 7.7], "250 to 300": [9.3, 0.387, 10.0, 0.44, 12.4], "300 to 350": [8.5, 0.345, 7.7, 0.46, 14.1], "350 to 400": [7.7, 0.339, 6.5, 0.43, 14.4], "400 to 450": [7.6, 0.332, 5.8, 0.4, 11.9], "450 to 500": [7.2, 0.322, 5.0, 0.37, 11.1], "500 to 550": [6.7, 0.292, 3.9, 0.33, 7.9], "550 to 600": [5.2, 0.284, 2.6, 0.3, 5.0], "600 to 650": [3.6, 0.268, 1.5, 0.28, 2.6], "650 to 700": [3.2, 0.288, 1.3, 0.29, 2.0], "700 to 750": [3.4, 0.274, 1.2, 0.23, 1.9], "750 to 800": [2.5, 0.23, 0.7, 0.17, 1.3], "800 to 850": [1.0, 0.111, 0.1, 0.08, 0.5], "850 to 900": [0.5, 0.047, 0.0, 0.06, 0.4], "900 to 950": [0.2, 0.028, 0.0, 0.02, 0.3], "950 to 1000": [0.1, 0.102, 0.0, 0.02, 0.1]}}, "dielectric_response": {"method": "Perturbation theory in r²SCAN+rVV10 by our DFT code, on a shifted 2×2×2 mesh, with the ions' part from the harmonic modes at Γ. One soft mode can dominate that part in a cell, so these are medians over every cell.", "known_error": "These weren't themselves checked against measurements. In 356 oxide cells both constants were a median 2% above those of a method in VASP, whose static constant erred by about 25% against measured oxides. That one was 1.6 to 1.8 times too high for five of nine films with much La or Zr, and only 0.4 to 0.6 of the four highest measured constants, those of Nb₂O₅, SrTa₂O₆, LaLuO₃ and a bismuth borate.", "electronic_dielectric_constant": 4.79, "static_dielectric_constant": 25.2, "mean_born_charges_e": {"O": -2.59, "Ta": 6.03, "Zr": 5.25}}, "notes_on_the_results": {"remarks": ["2 of the 6 melts showed Bragg peaks at first, and ended amorphous only when cooled again, faster."]}, "run_times": ["r²SCAN+rVV10 relaxation, perturbation theory with a field and Allen–Feldman sums in our DFT code, 6 runs (97 to 101 atoms): 497 to 638 s each on 16 vCPUs (AMD EPYC)."]}